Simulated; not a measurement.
{"formula": "BiPdCl6", "space_group": "C2/m", "property": "refractive index and optical absorption", "method": {"name": "r²SCAN+rVV10 by independent particles, moved to HSE06's gap, without excitons, local fields, phonons or spin–orbit coupling", "program": "dft", "known_error": "We have no test on magnets, and in our tests on 54 other crystals with direct gaps over 1.2 eV, it missed the refractive index measured below the gap by 3% on average."}, "notes": ["Spin–orbit coupling, which is left out, may change the gap and this spectrum.", "The onsets share the error of HSE06's gap. In our one test on a magnet of a 4d or 5d metal HSE06's gap was about 2 eV wider than the measured one, and in 44 magnetic insulators of 3d metals it missed by 0.7 eV on average.", "The remaining notes are on the crystal's structure and ground state.", "Without a U, the gap in r²SCAN+rVV10 of a compound with moments on an open d shell can be several times too narrow.", "r²SCAN+rVV10 can choose the wrong magnetic order, or give one to a crystal that really has none."], "caution": "The crystal's structure or ground state is in some doubt; see the notes after the results.", "structure": {"cell": {"a": 7.526, "b": 9.896, "c": 6.736, "beta": 111.34}, "sites": [["Bi", "2a", 0, 0, 0], ["Pd", "2c", 0, 0, 0.5], ["Cl", "4i", 0.2688, 0, 0.4098], ["Cl", "8j", 0.1412, 0.1727, 0.7794]], "relaxed_in": "r²SCAN+rVV10", "starting_structure": "a calculated one from the Alexandria database"}, "values": {"refractive_index_at_long_wavelengths": 2.48, "electronic_permittivity": 6.22, "refractive_index_at_589_nm": 1.46, "refractive_index_at_589_nm_by_polarisation": {"at 34° from c": 1.1, "along b": 0.95, "at 13° from a": 2.32}, "birefringence_at_long_wavelengths": 0.684, "birefringence_at_589_nm": 1.368, "abbe_number": null, "onset_of_direct_absorption_at_1_per_μm_eV": 1.34, "onset_above_band_gap_eV": 0.19, "onset_of_direct_absorption_at_10_per_μm_eV": 1.39, "direct_absorption_at_589_nm_per_μm": 40, "efficiency_of_an_ideal_solar_cell_0.5_μm_thick_by_direct_absorption_percent": 27.3}, "ground_state": {"method": "r²SCAN+rVV10", "program": "dft", "energy_above_hull_meV_per_atom": 106, "magnetic_order": "antiferromagnetic", "kind_of_order_is_decided_in_this_method": false}, "notes_on_the_results": {"notes": ["Every transition is moved up by 0.96 eV, which makes the least direct gap 1.34 eV, as in HSE06. The band gap in HSE06 is 1.15 eV, and without phonons nothing is absorbed between the two.", "The transition across r²SCAN+rVV10's least direct gap is weak: its Kane energy 2|p|²/m is 0.06 eV, as a mean over polarisations. No transition at that point up to 3.0 eV higher has a mean Kane energy of 1 eV. But absorption is strong just above that gap, so the transition across the least direct gap doesn't describe the edge.", "The polarisations' onsets lie close together: their spread, from where one reaches 1 per μm to where all do, is 0.03 eV.", "Up to 8 eV, the mean ε₂, smoothed by 0.1 eV, has 5 peaks, of which the lowest in energy and the most prominent are 9.0 at 1.9 eV, 3.5 at 3.5 eV, 5.6 at 5.3 eV and 7.9 at 6.3 eV.", "Light of 589 nm lies above the direct gap, so the index there is the real part of a complex one, which we haven't tested and which can change fast with the wavelength. The mean index doesn't rise from 656 nm to 486, where it is 3.39 and 1.79, so it has no Abbe number.", "The mean indices, the absorption, its onsets and the efficiency are from n and k averaged over the three principal polarisations, whose permittivities are the eigenvalues of the complex tensor. The electronic permittivity is the mean of those eigenvalues in the static limit, and so needn't be the mean index squared. At 589 nm the three polarisations have indices of 0.95, 1.10 and 2.32, and coefficients 4πk/λ of 49, 71 and 0.18 per μm. Where the polarisations differ much, a real film or powder can be far from their mean, depending on its grains' size and orientation. For the second polarisation, ε₁ is negative, and a flat face would reflect 72% of the light, so the coefficient says how fast light dies away inside the crystal, and not how much of a beam is absorbed. Strong transitions at lower photon energies push at least one polarisation's ε₁ near or below zero there. Local fields and those transitions' lifetimes would move and weaken that resonance, so the values at this wavelength are only rough.", "Sunlight (AM1.5G) offers 42.5 mA/cm² above the band gap of 1.15 eV, of which a film 500 nm thick on a mirror, with no reflection at its front, absorbs 34.8 by direct transitions. With only the radiative loss of a perfect absorber with that gap, a film's efficiency would be 27.3%. That is as uncertain as the absorption near the edge.", "The shift exceeds the gap that it corrects, so the strength of the absorption near the edge is uncertain. Where that absorption is strong, the index is uncertain too, even at long wavelengths. In a magnet one shift for all transitions is crude, and those within an ion's own shell, which colour many such crystals, are missing. Local fields would lower the index and the absorption most for light polarised perpendicular to its chains. With Bi, spin–orbit coupling could lower the edge by anything from almost nothing to about 1.2 eV, and no value from this spectrum is corrected for that. If p, d or f levels of Bi form a band edge, spin–orbit coupling mixes them, which can brighten a weak or forbidden transition, though not one that parity forbids.", "The remaining notes are on the crystal's structure and ground state.", "The magnetic order is undecided, since the orders that were compared may have ended in different structures or states.", "Against the structure on which the magnetic orders were first compared, the lowest one's relaxation strains the crystal by up to 3.5% and shifts atoms by up to 0.08 Å."]}, "run_times": {"this_property": ["HSE06 single point with band energies (16 atoms, 18 k-points, bands at 10 k-points, spin-polarised): 66 s on 16 vCPUs (Intel Xeon).", "r²SCAN+rVV10 single point with independent-particle optics (16 atoms, 192 k-points, 96-point k-mesh for the optics, 168 bands, k·p interpolation between the k-points, spin-polarised): 2.1 min on 16 vCPUs (Intel Xeon).", "r²SCAN+rVV10 single point with independent-particle optics (16 atoms, 192 k-points, 1 k-point for the optics, 31 empty bands, spin-polarised): 89 s on 16 vCPUs (Intel Xeon).", "Together these used 74 vCPU-minutes."]}}